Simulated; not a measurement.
{"formula": "Rb2SnBr6", "space_group": "I4/m", "property": "refractive index and optical absorption", "method": {"name": "r²SCAN+rVV10 by independent particles, moved to HSE06's gap, without excitons, local fields, phonons or spin–orbit coupling", "program": "dft", "known_error": "In our tests on 54 crystals with direct gaps over 1.2 eV, it missed the refractive index measured below the gap by 3% on average, while Abbe numbers were about a quarter too high, and absorption near the edge was often only half the measured."}, "notes": ["The onsets share the error of HSE06's gap. In our tests on 31 oxides and halides of Zn, Cd, Ga, In, Ge, Sn or Sb, HSE06's gap was nearly always narrower than the measured one, by 0.55 eV on average.", "The remaining notes are on the crystal's structure and ground state.", "The gap of a halide in r²SCAN+rVV10 is typically 25 to 35% too narrow, by our tests."], "caution": "Some of these results are doubtful; see the notes after them.", "values": {"refractive_index_at_long_wavelengths": 1.89, "electronic_permittivity": 3.56, "refractive_index_at_589_nm": 1.96, "birefringence_at_long_wavelengths": 0.002, "birefringence_at_589_nm": 0.004, "abbe_number": null, "onset_of_direct_absorption_at_1_per_μm_eV": 2.78, "onset_above_band_gap_eV": 0.5, "onset_of_direct_absorption_at_10_per_μm_eV": 3.63, "direct_absorption_at_589_nm_per_μm": 0, "efficiency_of_an_ideal_solar_cell_0.5_μm_thick_by_direct_absorption_percent": 6.6}, "structure": {"cell": {"a": 7.461, "c": 10.667}, "sites": [["Rb", "4d", 0, 0.5, 0.25], ["Sn", "2a", 0, 0, 0], ["Br", "4e", 0, 0, 0.2454], ["Br", "8h", 0.2314, 0.263, 0]], "relaxed_in": "r²SCAN+rVV10", "starting_structure": "a calculated one from the Open Quantum Materials Database"}, "ground_state": {"method": "r²SCAN+rVV10", "program": "dft", "energy_above_hull_meV_per_atom": 0, "magnetic_order": "none"}, "notes_on_the_results": {"notes": ["Every transition is moved up by 0.68 eV, which makes the least direct gap 2.29 eV, as in HSE06. That is also its band gap.", "The transition across r²SCAN+rVV10's least direct gap, at Γ, is forbidden or nearly so: its Kane energy 2|p|²/m is under 0.01 eV. The first transition at that point whose mean Kane energy is 1 eV or more lies 0.49 eV higher.", "Direct absorption that is under 1 per μm, but can still matter in a thick piece, begins at the least direct gap of 2.29 eV.", "The polarisations' onsets lie close together: their spread, from where one reaches 1 per μm to where all do, is 0.02 eV.", "Up to 9 eV, the mean ε₂, smoothed by 0.1 eV, has peaks of 1.3 at 3.8 eV and 4.6 at 6.6 eV.", "The mean index rises by 0.0838 from 656 to 486 nm, for an Abbe number of 11.5, which doesn't count, since the crystal absorbs at or near those wavelengths.", "Sunlight (AM1.5G) offers 9.2 mA/cm² above the band gap of 2.29 eV, of which a film 500 nm thick on a mirror, with no reflection at its front, absorbs 3.7. With only the radiative loss of a perfect absorber with that gap, a film's efficiency would be 6.6%.", "Spin–orbit coupling, which is left out, narrows the least direct gap by 0.11 eV, and may move the onsets by as much."]}, "run_times": {"this_property": ["HSE06 single point with band energies (9 atoms, 3×3×3 k-mesh, bands at 5 k-points): 15 s on 16 vCPUs (Intel Xeon).", "r²SCAN+rVV10 single point with independent-particle optics (9 atoms, 4×4×4 k-mesh, 89 bands, k·p interpolation between the k-points): 44 s on 4 vCPUs (Intel Xeon).", "r²SCAN+rVV10 single point with independent-particle optics (9 atoms, 4×4×4 k-mesh, 1 k-point for the optics, 19 empty bands): 19 s on 4 vCPUs (Intel Xeon).", "Together these used 8.2 vCPU-minutes."]}}